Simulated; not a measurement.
{"formula": "Cu2PuI8", "space_group": "C2/m", "property": "relaxed structure and formation energy", "method": {"name": "r²SCAN+U+rVV10 (U = 3 eV on Cu)", "program": "dft", "known_error": "On oxides, oxysalts and halides of mono- and divalent Cu in our tests, each left out of the fit of its elements' energies, it missed measured formation enthalpies by 0.02 eV per atom on average."}, "notes": ["A learned potential took the relaxation's first steps, and DFT finished it. No distortion of lower symmetry was looked for, except any that an order of spins or orbitals brings, so the crystal may be unstable against one.", "The values with spin–orbit coupling rest on a further run, with no atom moved and the spins started along c. All the others leave it out. With Pa to Cm we haven't tested the coupling's effect on the formation energy against measurement, and it can differ much between functionals and between programs.", "The hull is built from a list of measured and predicted phases of these elements, in the same method. Most of those were relaxed by a learned potential and then loosely by DFT, which in a few left the potential's cell as it was.", "The energies of the metals with a U, and of O₂, F₂ and Cl₂, each have a shift that is fitted to measured formation enthalpies.", "The density takes Pu's mass number as 244.", "A label such as I1 counts that element's sites, in the structure's order.", "Our list of phases has no other structure of this formula, so none was compared.", "A partly filled 5f shell has several states in r²SCAN, and a calculation can end in one that is up to 0.1 eV per atom above the lowest, with another gap and another ranking of the magnetic orders.", "The moments on plutonium are the spins alone, without the orbital moment, which opposes the spin and is usually as large or larger. The real moments on plutonium, and their order, may be quite different, or they may vanish. With five 5f electrons plutonium's real moment is about 1 μB at most, and with six it is zero, so a larger spin here doesn't mean a larger real moment.", "Plutonium has no stable isotope, so this crystal is radioactive.", "Its gap is called direct or indirect in the zone of the magnetic cell, which is twice as large as the crystal's primitive cell and folds its bands. r²SCAN puts the filled 5f levels of plutonium too high and the empty ones too low, so the real gap may be much wider than r²SCAN's, as it was by 1.5 to 2 eV in our tests of three dioxides.", "Its band edges weren't searched for again with spin–orbit coupling, so its gap with that may be too wide. Its two gaps alone don't show whether spin–orbit coupling has inverted the bands.", "r²SCAN+U+rVV10 can choose the wrong magnetic order, or give one to a crystal that really has none."], "values": {"formation_energy_eV_per_atom": -0.611, "energy_above_hull_meV_per_atom": 44, "band_gap_eV": 0.35, "gap_is_direct": false, "least_direct_gap_eV": 0.38, "density_g_per_cm3": 5.33, "volume_Å3_per_atom": 39.28, "magnetic_order": "antiferromagnetic", "kind_of_order_is_decided_in_this_method": true, "net_moment_μB_per_formula_unit": 0.0, "formation_energy_with_spin_orbit_eV_per_atom": -0.607, "band_gap_with_spin_orbit_eV": 0.58, "dimensions_of_bonding": 2, "is_polar": false, "nearest_neighbours_Å": {"Cu–I": 2.54, "Pu–I": 2.98}, "neighbours": {"Cu": "4 I (2 at 2.54, 1 at 2.57 and 1 at 2.72 Å) and 1 Pu at 3.36 Å [CuI₄, with angles of 82, 110, 116 and 117°]", "Pu": "6 I (4 at 2.98 and 2 at 3.06 Å) and 2 Cu at 3.36 Å [PuI₆ octahedron, angles 87 to 93°]", "I1": "1 Cu at 2.57 Å and 1 Pu at 3.06 Å", "I2": "1 Cu at 2.72 Å and 1 I at 2.79 Å (Cu–I–I 132°)", "I3": "1 Cu at 2.54 Å and 1 Pu at 2.98 Å"}, "lowest_mixture_of_other_formulas": [{"formula": "Cu4I5", "space_group": "I-4", "share_of_atoms": 0.409, "formation_energy_eV_per_atom": -0.343, "structure_is_from": "OQMD"}, {"formula": "PuI3", "space_group": "Cmcm", "share_of_atoms": 0.364, "formation_energy_eV_per_atom": -1.414, "structure_is_from": "the Materials Project"}, {"formula": "I2", "share_of_atoms": 0.227}], "energy_above_that_mixture_meV_per_atom": 44}, "structure": {"cell": {"a": 11.656, "b": 11.376, "c": 6.695, "beta": 103.25}, "sites": [["Cu", "4i", 0.185, 0, 0.6817], ["Pu", "2a", 0, 0, 0], ["I", "4i", 0.2322, 0, 0.3247], ["I", "4i", 0.4241, 0, 0.8062], ["I", "8j", 0.1021, 0.1904, 0.7886]], "relaxed_in": "r²SCAN+U+rVV10 (U = 3 eV on Cu)", "before_relaxation": {"source": "a calculated one from the Alexandria database", "space_group": "C2/m", "cell": {"a": 11.958, "b": 12.643, "c": 6.93, "beta": 104.74}, "sites": [["Cu", "4i", 0.1879, 0, 0.6907], ["Pu", "2a", 0, 0, 0], ["I", "4i", 0.2261, 0, 0.3391], ["I", "4i", 0.4213, 0, 0.8077], ["I", "8j", 0.1042, 0.1702, 0.798]]}}, "notes_on_the_results": {"notes": ["Through its 4 I, Cu shares an edge with 1 Pu, and a corner with 1 Pu. Through its 6 I, Pu shares edges with 2 Cu, and corners with 2 Cu.", "The strongest bonds, judged by their lengths, form layers, and the shortest contact between those is I–I at 4.10 Å.", "The formation energy is relative to Cu's fitted energy, distorted δ-Pu (not its usual form, antiferromagnetic in r²SCAN+rVV10, unlike the real metal) and solid I₂.", "Occupations of the d shells' natural orbitals, out of 1 for each spin, with U = 3 eV on Cu: Cu, majority 1.00, 0.99 × 2, 0.98, 0.97 and minority 1.00, 0.99 × 2, 0.97, 0.96."]}, "run_times": {"relaxation_and_ground_state": ["The learned potential PET-OMat, first guess at the structure, which DFT may not use (11 atoms): 11 s on 4 vCPUs (AMD EPYC).", "r²SCAN+U+rVV10 single point, 5 runs (11 atoms, spin-polarised): from 2.4 min (32 k-points, light settings) to 3.9 min (24 k-points) on 4 vCPUs (Intel Xeon), summing to 14 min.", "r²SCAN+U+rVV10 single point, 12 runs (spin-polarised): from 47 s (22 atoms, 15 k-points, light settings) to 20 min (22 atoms, 24 k-points, light settings) on 16 vCPUs, summing to 38 min.", "r²SCAN+U+rVV10 relaxation, 5 runs (spin-polarised): from 3.1 min (11 atoms, 96 k-points, 2 steps) to 14 min (11 atoms, 48 k-points, 12 steps) on 16 vCPUs (Intel Xeon), summing to 31 min.", "r²SCAN+U+rVV10 single point with band energies, 3 runs (22 atoms, spin-polarised): from 3.3 min (16 k-points, bands at 11 k-points) to 14 min (48 k-points, bands at 68 k-points) on 16 vCPUs (Intel Xeon), summing to 23 min.", "r²SCAN+U+rVV10+SOC single point with band energies (22 atoms, 16 k-points, bands at 11 k-points): 52 min on 16 vCPUs (Intel Xeon).", "Together these used 39 vCPU-hours."]}}